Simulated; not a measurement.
{"material": "Immm CsS(101) on R3m GeTe(11-20)", "family": "junctions of semiconductors and insulators", "design": {"substrate": "GeTe", "film": "CsS", "fit": 1}, "method": "One abrupt interface between two stoichiometric slabs in vacuum, at 0 K, with the film strained to the substrate. Indices are on the axes of each space group's standard setting. Each crystal was relaxed beforehand in r²SCAN+rVV10 in VASP. The learned potential PET-MAD ranked its faces and endings, and with D3 chose the arrangement, and but for magnetic metals and some other magnets set the film's thinning and inner displacements and each slab's far face, which DFT holds as they are. r²SCAN+rVV10 in our DFT code (PAW, 480 eV, dipole correction) relaxed up to 6 Å on each side of the interface, and the same atoms of each slab alone, for up to three pairs of endings. The values are those of the pair with the highest work of separation less the cost of its two cuts, which is the potential's less what the bare slabs gain in DFT. Band edges are those of the unstrained bulk crystals in HSE06, plus any spin–orbit shift, lined up by the atoms' potentials in each slab's middle, and followed to the interface along any field there. The spin–orbit shifts of GeTe are HSE06's own, on that build. They're how far the whole zone's edges move, against the mean potential, when the coupling is turned on. The spin–orbit shifts of CsS are from r²SCAN in VASP.", "check_against_measurements": {"summary": "The valence offsets were compared with published measurements on 103 pairs, whatever face was measured, and the conduction offsets on 40, many of them derived from measured gaps. They were 0.91 and 0.93 eV off (root mean square). Half of the valence offsets were within 0.38 eV, but 19 missed by over 1 eV, and the worst by 3.9 eV. Sorted afterwards, those with a face that is said to be made neutral by a partly filled plane, or with a warning of a field, did no better than predicting no change, and those with a gap of over 6 eV were about 1.2 eV off. The work and the dipole are unchecked. About a fifth of the library was added after this comparison: most of its magnets, ordered alloys and semimetals, every crystal of over 24 atoms, and those with Pr, Nd or a noble gas.", "properties": {"valence offset": {"bar": "missed, with a mean error in a change of 0.92 eV, against a bar of 0.35 and 1.76 for predicting no change", "least_change_taken_as_resolved": "0.95 eV"}, "conduction offset": {"bar": "missed, with a mean error in a change of 0.70 eV, against a bar of 0.35 and 1.42 for predicting no change", "least_change_taken_as_resolved": "0.95 eV"}}}, "known_limit": "Our DFT code often warns that a k-mesh, which is shifted off Γ, lacks the crystal's symmetry. For 107 bulk crystals with that warning, the HSE06 gaps were within 0.1 eV of VASP's. Its effect on the slabs is untested.", "warnings": ["Nothing tests how far the two crystals would react in time, or whether this interface could be grown. Other faces, endings or oxygen contents can give very different values."], "caution": "Some of these results are doubtful; see the notes after them.", "substrate": {"formula": "GeTe", "space_group": "R3m", "lattice_lengths_A": [4.177, 4.177, 10.751], "face": "(11-20)", "cells_in_the_ending": 1, "outer_planes_before_relaxing": "GeTe, GeTe at 2.1 Å", "on_the_relaxed_bare_face": "each element's outermost atom lies at a depth of 0.0 Å for Te and 0.2 Å for Ge", "hse06_gap_eV": 0.6, "r2scan_rvv10_gap_without_spin_orbit_coupling_eV": 0.55, "spin_orbit_coupling_included": true, "bare_ionisation_energy_eV": 4.65, "bare_electron_affinity_eV": 4.05}, "film": {"formula": "CsS", "space_group": "Immm", "lattice_lengths_A": [5.132, 7.331, 8.886], "face": "(101)", "cells_in_the_ending": 1, "outer_planes_before_relaxing": "Cs, S₂ at 1.2 Å, Cs at 2.4 Å", "on_the_relaxed_bare_face": "each element's outermost atom lies at a depth of 0.0 Å for Cs and 1.0 Å for S", "note": "The lattice lengths are the unstrained crystal's, and the bare levels the strained film's.", "hse06_gap_eV": 2.7, "r2scan_rvv10_gap_without_spin_orbit_coupling_eV": 1.91, "spin_orbit_coupling_included": true, "bare_ionisation_energy_eV": 3.23, "bare_electron_affinity_eV": 0.53}, "fit": "2 cells of CsS(101) on 3 of GeTe(11-20), with [010] along [1-102], in 77.8 Å² and 106 atoms; the film is strained by +3.8% and −0.4% in the plane and −1.5% along its normal", "values": {"valence_offset_eV": -2.1, "conduction_offset_eV": -0.0, "work_of_separation_J_per_m2": 0.42, "shortest_distance_across_A": 2.48, "interface_dipole_eV": -3.52, "alignment": "between types I and II, as the two conduction edges are nearly level"}, "standard_errors": {}, "definitions": {"valence_offset_eV": "The film's valence edge less the substrate's.", "conduction_offset_eV": "The film's conduction edge less the substrate's.", "work_of_separation_J_per_m2": "The energy to part the interface into two relaxed slabs, with the film still strained.", "shortest_distance_across_A": "The shortest distance between an atom of the substrate and one of the film.", "interface_dipole_eV": "How far joining raises the film's levels against the substrate's, from where a common vacuum level puts them."}, "search": ["the learned potential PET-MAD, with D3's dispersion, relaxed 32 placings, and has a work of separation of 0.46 J/m² for this one", "GeTe ends, before relaxing and in one cell of its face, in GeTe, GeTe at 2.1 Å", "CsS ends, before relaxing and in one cell of its face, in Cs, S₂ at 1.2 Å, Cs at 2.4 Å"], "other_endings": [], "bonding": "shortest distance across 2.48 Å (S–Ge, the film's atom first); contacts within 1.17 times their covalent radii and 0.7 Å of both atoms' shortest: S–Ge 1.3 per nm² at 2.48 Å, Cs–Ge 1.3 per nm² at 3.66 Å, Cs–Te 6.4 per nm² at 3.67–3.82 Å", "structure": {"cell_A": [[4.6, 6.002, 0.0], [-8.358, 6.002, 0.0], [0.0, 0.0, 56.0]], "symbols": "Ge Te Ge Te Ge Te Ge Te Ge Te Ge Te Ge Te Ge Te Ge Te Ge Te Ge Te Ge Te Ge Te Ge Te Ge Te Ge Te Ge Te Ge Te Ge Te Ge Te Ge Te Ge Te Ge Te Ge Te Ge Te Ge Te Ge Te Ge Te Ge Te Ge Te Ge Te Ge Te Ge Te Cs S S Cs Cs S S Cs Cs S S Cs Cs S S Cs Cs S S Cs Cs S S Cs Cs S S Cs Cs S S Cs Cs S S Cs Cs S S Cs", "substrate_atoms": 66, "positions_from_the_learned_potential_A": [[-4.34, 6.07, 7.26], [0.07, 8.76, 6.99], [-1.96, 8.94, 8.87], [-6.56, 5.78, 9.06], [-4.13, 6.08, 11.34], [0.1, 8.8, 11.26], [-1.76, 8.99, 13.32], [-6.51, 5.79, 13.32], [-4.06, 5.99, 15.41], [0.11, 8.8, 15.41], [-1.76, 8.99, 17.5], [-6.51, 5.79, 17.5], [-4.06, 5.99, 19.58], [0.11, 8.8, 19.58], [-1.76, 8.99, 21.67], [-6.51, 5.79, 21.67], [-4.19, 6.05, 23.61], [0.11, 8.8, 23.75], [-1.9, 8.97, 26.0], [-6.47, 5.8, 26.03], [-4.33, 6.13, 27.82], [0.03, 8.76, 27.98], [4.3, 6.07, 7.26], [-4.25, 8.76, 6.99], [2.08, 2.94, 8.87], [2.08, 5.78, 9.06], [-0.09, 0.08, 11.34], [-4.22, 8.8, 11.26], [2.28, 2.99, 13.32], [2.13, 5.79, 13.32], [4.58, 5.99, 15.41], [-4.21, 8.8, 15.41], [2.28, 2.99, 17.5], [2.13, 5.79, 17.5], [4.58, 5.99, 19.58], [-4.21, 8.8, 19.58], [2.28, 2.99, 21.67], [2.13, 5.79, 21.67], [4.36, 6.07, 23.79], [-4.21, 8.79, 23.73], [2.11, 3.02, 25.91], [2.12, 5.81, 25.82], [-0.11, 0.1, 27.97], [-4.24, 8.82, 27.84], [-0.02, 6.07, 7.26], [-0.21, 2.76, 6.99], [-2.24, 2.94, 8.87], [-2.24, 5.78, 9.06], [0.19, 6.08, 11.34], [-0.18, 2.79, 11.26], [-2.04, 2.99, 13.32], [-2.19, 5.79, 13.32], [0.26, 5.99, 15.41], [-0.17, 2.79, 15.41], [-2.04, 2.99, 17.5], [-2.19, 5.79, 17.5], [0.26, 5.99, 19.58], [-0.17, 2.79, 19.58], [-2.04, 2.99, 21.67], [-2.19, 5.79, 21.67], [0.24, 6.03, 23.77], [-0.22, 2.8, 23.78], [-2.27, 2.87, 26.06], [-2.28, 5.77, 26.05], [-0.27, 6.08, 28.0], [-0.18, 2.77, 27.9], [-1.88, 2.63, 49.01], [1.22, 1.71, 47.97], [4.56, 6.01, 47.94], [-5.22, 5.05, 46.88], [0.22, 1.14, 44.71], [-4.94, 6.18, 43.61], [-6.19, 4.48, 43.6], [-3.03, 3.53, 42.48], [-6.01, 5.64, 40.35], [-4.73, 10.68, 39.23], [-5.98, 8.98, 39.22], [-0.94, 2.02, 38.1], [-3.92, 4.13, 35.97], [-0.76, 3.18, 34.85], [-2.01, 1.48, 34.85], [-7.14, 6.5, 34.47], [-1.41, 2.36, 31.46], [-6.54, 7.31, 31.28], [-7.57, 5.82, 30.22], [-4.55, 4.59, 31.2], [-3.76, 8.63, 49.01], [-0.66, 7.71, 47.97], [-1.92, 6.01, 47.94], [1.26, 5.05, 46.88], [-1.66, 7.14, 44.71], [1.54, 6.18, 43.61], [0.29, 4.48, 43.6], [-4.91, 9.53, 42.48], [0.47, 5.64, 40.35], [-2.85, 4.68, 39.23], [-4.1, 2.98, 39.22], [-2.82, 8.03, 38.1], [2.56, 4.13, 35.97], [-2.64, 9.18, 34.85], [-3.89, 7.48, 34.85], [-0.63, 6.48, 34.68], [-3.27, 8.45, 31.48], [-0.15, 7.04, 31.45], [-1.4, 5.89, 30.23], [1.93, 4.62, 30.33]], "relaxed_positions_A": [[-4.34, 6.07, 7.26], [0.07, 8.76, 6.99], [-1.96, 8.94, 8.87], [-6.56, 5.78, 9.06], [-4.13, 6.08, 11.34], [0.1, 8.8, 11.26], [-1.76, 8.99, 13.32], [-6.51, 5.79, 13.32], [-4.06, 5.99, 15.41], [0.11, 8.8, 15.41], [-1.76, 8.99, 17.5], [-6.51, 5.79, 17.5], [-4.06, 5.99, 19.58], [0.11, 8.8, 19.58], [-1.76, 8.99, 21.67], [-6.51, 5.79, 21.67], [-4.17, 6.05, 23.61], [0.1, 8.79, 23.75], [-1.9, 8.97, 25.95], [-6.49, 5.8, 25.97], [-4.32, 6.13, 27.72], [-0.02, 8.73, 27.94], [4.3, 6.07, 7.26], [-4.25, 8.76, 6.99], [2.08, 2.94, 8.87], [2.08, 5.78, 9.06], [-0.09, 0.08, 11.34], [-4.22, 8.8, 11.26], [2.28, 2.99, 13.32], [2.13, 5.79, 13.32], [4.58, 5.99, 15.41], [-4.21, 8.8, 15.41], [2.28, 2.99, 17.5], [2.13, 5.79, 17.5], [4.58, 5.99, 19.58], [-4.21, 8.8, 19.58], [2.28, 2.99, 21.67], [2.13, 5.79, 21.67], [4.43, 6.07, 23.72], [-4.23, 8.78, 23.73], [2.13, 3.03, 25.88], [2.07, 5.81, 25.85], [-0.09, 0.12, 27.96], [-4.24, 8.79, 27.81], [-0.02, 6.07, 7.26], [-0.21, 2.76, 6.99], [-2.24, 2.94, 8.87], [-2.24, 5.78, 9.06], [0.19, 6.08, 11.34], [-0.18, 2.79, 11.26], [-2.04, 2.99, 13.32], [-2.19, 5.79, 13.32], [0.26, 5.99, 15.41], [-0.17, 2.79, 15.41], [-2.04, 2.99, 17.5], [-2.19, 5.79, 17.5], [0.26, 5.99, 19.58], [-0.17, 2.79, 19.58], [-2.04, 2.99, 21.67], [-2.19, 5.79, 21.67], [0.24, 6.04, 23.75], [-0.22, 2.79, 23.78], [-2.25, 2.87, 26.0], [-2.3, 5.76, 25.91], [-0.29, 6.08, 27.88], [-0.25, 2.77, 27.92], [-1.9, 2.51, 49.12], [1.2, 1.59, 48.08], [4.54, 5.88, 48.05], [-5.23, 4.93, 46.99], [0.2, 1.02, 44.82], [-4.96, 6.06, 43.72], [-6.21, 4.36, 43.71], [-3.05, 3.4, 42.59], [-6.03, 5.51, 40.46], [-4.75, 10.56, 39.34], [-6.0, 8.86, 39.33], [-0.96, 1.9, 38.21], [-3.94, 4.01, 36.08], [-0.78, 3.06, 34.96], [-2.03, 1.36, 34.95], [-7.16, 6.38, 34.35], [-1.39, 2.37, 31.53], [-6.49, 7.4, 31.27], [-7.57, 5.9, 30.27], [-4.51, 4.65, 31.06], [-3.78, 8.51, 49.12], [-0.67, 7.59, 48.08], [-1.94, 5.88, 48.05], [1.25, 4.93, 46.99], [-1.68, 7.02, 44.82], [1.52, 6.06, 43.72], [0.27, 4.36, 43.71], [-4.93, 9.41, 42.59], [0.45, 5.51, 40.46], [-2.87, 4.56, 39.34], [-4.12, 2.86, 39.33], [-2.84, 7.91, 38.21], [2.54, 4.01, 36.08], [-2.66, 9.06, 34.96], [-3.91, 7.36, 34.95], [-0.65, 6.35, 34.58], [-3.21, 8.46, 31.48], [-0.06, 7.14, 31.47], [-1.31, 5.88, 30.37], [1.94, 4.68, 30.22]], "largest_force_eV_per_A": 0.033}, "notes_on_the_results": {"warnings": ["The joined cell has rearranged, moving an atom of Cs in CsS by 1.7 Å, and another search could end elsewhere.", "The calculated cell of CsS differs in shape from its measured one by over 5%, so the fit and the strains may not be the real crystal's.", "The comparison with measurements had no search of the whole zone, and took every spin–orbit shift from r²SCAN, so it doesn't test how the edges of GeTe are found here."]}, "run_times": ["structure search with the learned potential PET-MAD and D3 (106 atoms): 211 s on 16 vCPUs (AMD EPYC).", "r²SCAN+rVV10 potentials and edges of a bulk crystal in our DFT code, 2 runs (2 to 4 atoms): 5 to 11 s each on 16 vCPUs (AMD EPYC).", "HSE06 band edges of a bulk crystal in our DFT code, 2 runs (2 to 4 atoms): 7 to 11 s each on 16 vCPUs (AMD EPYC).", "r²SCAN+rVV10 relaxation of a slab in our DFT code, 3 runs (40 to 106 atoms): 33 to 336 s each on 16 vCPUs (Intel Xeon).", "r²SCAN+rVV10 single point of a slab in our DFT code, 3 runs (40 to 106 atoms): 33 to 119 s each on 16 vCPUs (AMD EPYC, Intel Xeon).", "HSE06 band edges of GeTe, at listed points and over the zone, in our DFT code (2 atoms): 11 s on 16 vCPUs (AMD EPYC).", "HSE06 band edges of GeTe over the zone, without and with spin–orbit coupling, each started from r²SCAN, in our DFT code (2 atoms): 110 s on 16 vCPUs (Intel Xeon).", "HSE06 band edges of CsS, at listed points and over the zone, in our DFT code (4 atoms): 16 s on 16 vCPUs (AMD EPYC)."]}